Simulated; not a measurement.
{"formula": "K2Li2PuO4", "space_group": "C2/m", "property": "magnetic ground state among collinear orders", "method": {"name": "r²SCAN", "program": "dft", "known_error": "On compounds of Ce, Yb and the actinides in our tests, it told rightly whether a magnet has a net moment or is an antiferromagnet in 29 of 41, and gave moments to 30 of 43 that have no magnetic order."}, "notes": ["The moments are spins alone, and a site's is that within a sphere whose radius is about 0.4 of its atom's shortest bond.", "A label such as O1 counts that element's sites, in the structure's order.", "The values with spin–orbit coupling rest on a further run, with no atom moved and the spins started along c. All the others leave it out. A small change in an actinide's spin doesn't show that the coupling matters little.", "A partly filled 5f shell has several states in r²SCAN, and a calculation can end in one that is up to 0.1 eV per atom above the lowest, with another gap and another ranking of the magnetic orders.", "The moments on plutonium are the spins alone, without the orbital moment, which opposes the spin and is usually as large or larger. The real moments on plutonium, and their order, may be quite different, or they may vanish.", "r²SCAN puts the filled 5f levels of plutonium too high and the empty ones too low, so the real gap may be much wider than r²SCAN's, as it was by 1.5 to 2 eV in our tests of three dioxides.", "With spin–orbit coupling a gap in r²SCAN is usually too narrow, so it needn't be nearer the real one than the gap without."], "caution": "Some of these results are doubtful; see the notes after them.", "values": {"magnetic_order": "antiferromagnetic", "kind_of_order_is_decided_in_this_method": true, "net_moment_μB_per_formula_unit": 0.0, "site_moments_μB": {"Pu": [3.53, -3.53], "O1": [0.04, -0.04]}, "with_spin_orbit": {"sizes_of_spin_moments_μB": {"Pu": 3.36}}, "without_it_on_the_same_k_points": {"sizes_of_spin_moments_μB": {"Pu": 3.53}}, "list_of_orders": [{"order": "the ground state's order (spins opposed in all of the Pu–Pu pairs at 3.48 Å and 1/3 at 6.40 Å)", "energy_meV_per_magnetic_atom": -7.0}, {"order": "spins opposed in all of the Pu–Pu pairs at 3.48 Å and 2/3 at 6.40 Å", "energy_meV_per_magnetic_atom": -7.0}, {"order": "spins opposed in all of the Pu–Pu pairs at 3.48 Å and half at 6.40 Å", "energy_meV_per_magnetic_atom": -6.9}, {"order": "spins opposed in half of the Pu–Pu pairs at 3.48 Å and 1/6 at 6.40 Å", "energy_meV_per_magnetic_atom": -2.5}, {"order": "parallel spins", "energy_meV_per_magnetic_atom": 0}]}, "structure": {"cell": {"a": 12.339, "b": 3.474, "c": 6.405, "beta": 111.82}, "sites": [["K", "4i", 0.1396, 0, 0.567], ["Li", "4i", 0.3172, 0, 0.019], ["Pu", "2a", 0, 0, 0], ["O", "4i", 0.1929, 0, 0.1367], ["O", "4i", 0.4821, 0, 0.2145]], "relaxed_in": "r²SCAN", "starting_structure": "a calculated one from the Alexandria database"}, "ground_state": {"method": "r²SCAN", "program": "dft", "energy_above_hull_meV_per_atom": 17}, "notes_on_the_results": {"notes": ["By their coarse meshes of k-points, the list's energies can be several meV off.", "Spins are opposed in all of the Pu–Pu pairs at 3.47 Å. The spins form alternating (110) layers, 3.3 Å apart.", "This is the lowest state found from eight collinear starts. The list's distances and energies, per Pu, are from rougher runs with fewer k-points, on the structure relaxed from parallel spins. With the two compared states relaxed and with the full k-points, this state lies 7.6 meV per Pu below parallel spins. The list leaves out further states, from 0.0 up."]}}